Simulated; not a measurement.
{"formula": "Zr5Co2Au", "space_group": "I4/mcm", "property": "altermagnetism and spin splitting", "method": {"name": "r²SCAN", "program": "dft", "known_error": "Its classing of a given order agreed with a second analysis for all 137 antiferromagnets in our tests, so it is as sure as the calculated order and structure."}, "notes": ["The values leave out spin–orbit coupling.", "The remaining notes are on the crystal's structure and ground state.", "r²SCAN puts the magnetic metals Cr, Fe and Co too low in energy beside many of their compounds, so one that has been made can seem unstable, most of all where that element is among its competing phases."], "caution": "The crystal's structure or ground state is in some doubt; see the notes after the results.", "values": {"is_altermagnet": false, "largest_spin_moment_within_a_sphere_μB": 0.67}, "structure": {"cell": {"a": 7.278, "c": 11.464}, "sites": [["Zr", "4c", 0, 0, 0], ["Zr", "16l", 0.1552, 0.6552, 0.1397], ["Co", "8h", 0.3701, 0.8701, 0], ["Au", "4a", 0, 0, 0.25]], "relaxed_in": "r²SCAN", "starting_structure": "a calculated one from the Alexandria database"}, "ground_state": {"method": "r²SCAN", "program": "dft", "energy_above_hull_meV_per_atom": 68, "magnetic_order": "antiferromagnetic", "kind_of_order_is_decided_in_this_method": false}, "notes_on_the_results": {"notes": ["In the calculated order, spins are parallel out to 2.67 Å, and opposed in all of the Co–Co pairs at 4.04 Å and in none at 5.71 Å. The real crystal's pattern can be another.", "It isn't an altermagnet, since a translation takes one spin's atoms to the other's, which makes the two spins' bands the same at every k-point. None of the orders that were searched is one.", "The remaining notes are on the crystal's structure and ground state.", "The magnetic order is undecided, since the lowest states are too close to rank with confidence. DFT often gives a metal weak moments that the real one lacks, so this one's may not be real."]}}